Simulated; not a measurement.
{"formula": "K3OBr", "space_group": "P4/mbm", "property": "electric field gradients and quadrupole couplings", "method": {"name": "r²SCAN+rVV10", "program": "dft", "known_error": "In our tests on 74 crystals, 83 quadrupole couplings of various elements lay typically 10% from the measured ones, and within 25% four times in five, though small ones can be far off."}, "notes": ["The gradients are for atoms at rest. Vzz is the tensor's principal value of largest size. A coupling is the size of eQVzz/h, for the isotope's tabulated quadrupole moment Q (Stone, IAEA, INDC(NDS)-0833, 2021). A site's number counts its element's sites in the structure's order.", "The remaining notes are on the crystal's structure and ground state.", "The gap in r²SCAN+rVV10 is typically 20 to 30% too narrow, by our tests."], "values": {"sites": {"K1": {"Vzz_1e21_V_per_m2": -9.43, "asymmetry": 0.0, "isotope": "39K", "quadrupole_coupling_size_MHz": 13.8, "highest_NQR_line_MHz": 6.88}, "K2": {"Vzz_1e21_V_per_m2": -9.37, "asymmetry": 0.02, "isotope": "39K", "quadrupole_coupling_size_MHz": 13.7, "highest_NQR_line_MHz": 6.83}, "O": {"Vzz_1e21_V_per_m2": 0.065, "asymmetry": 0.0, "isotope": "17O", "quadrupole_coupling_size_MHz": 0.04, "highest_NQR_line_MHz": 0.012}, "Br": {"Vzz_1e21_V_per_m2": 0.44, "asymmetry": 0.67, "Vzz_axis": "at right angles to c", "isotope": "79Br", "quadrupole_coupling_size_MHz": 3.27, "highest_NQR_line_MHz": 1.75}}}, "structure": {"cell": {"a": 7.261, "c": 5.176}, "sites": [["K", "2a", 0, 0, 0], ["K", "4h", 0.2249, 0.7249, 0.5], ["O", "2b", 0, 0, 0.5], ["Br", "2d", 0, 0.5, 0]], "relaxed_in": "r²SCAN+rVV10", "starting_structure": "a calculated one from the Alexandria database"}, "ground_state": {"method": "r²SCAN+rVV10", "program": "dft", "energy_above_hull_meV_per_atom": 3, "magnetic_order": "none"}, "notes_on_the_results": {"notes": ["By Löwdin's projections, Br's p orbital along the axis of Vzz holds 1.91 electrons, and the two across it 1.91 each on average. These counts move charge from anions to cations, so they compare only between sites with like neighbours, and to about 0.03 electron. In our tests an imbalance of under 0.2 electron followed the gradient poorly."]}, "run_times": {"this_property": ["r²SCAN+rVV10 single point with electric field gradients (10 atoms, 175 k-points): 14 s on 4 vCPUs (Intel Xeon).", "r²SCAN+rVV10 single point (10 atoms, 175 k-points): 22 s on 4 vCPUs (Intel Xeon).", "Together these used 2.4 vCPU-minutes."]}}